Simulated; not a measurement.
{"formula": "KWCl6", "space_group": "C2/c", "property": "altermagnetism and spin splitting", "method": {"name": "r²SCAN+U+rVV10 (U = 3 eV on W)", "program": "dft", "known_error": "Its classing of a given order agreed with a second analysis for all 137 antiferromagnets in our tests, and r²SCAN overstated the largest splitting by 40% in the one metal that we set against photoemission (Yang et al., arXiv:2405.12575)."}, "notes": ["These values belong to the calculated collinear order, which may well not be the real one, and another order would have others.", "The remaining notes are on the crystal's structure and ground state.", "The magnetic orders were compared without spin–orbit coupling, which is strong on W, and can change which is lowest.", "r²SCAN+U+rVV10 can choose the wrong magnetic order, or give one to a crystal that really has none.", "A U can give moments to a compound with one d electron that really has none, as it does the metal SrVO₃, and VO₂, whose ions really pair."], "caution": "Some of these results are doubtful; see the notes after them.", "values": {"is_altermagnet": true, "largest_spin_moment_within_a_sphere_μB": 0.63, "wave_type": "d", "mean_splitting_in_the_top_1_eV_of_filled_states_eV": 0.02, "mean_splitting_in_the_bottom_1_eV_of_empty_states_eV": 0.046, "largest_splitting_in_those_filled_states_eV": 0.14, "is_clearly_below_other_sorts_of_order": false, "best_other_order_less_best_altermagnet_meV_per_magnetic_atom": 0.2}, "structure": {"cell": {"a": 9.623, "b": 8.368, "c": 10.903, "beta": 95.78}, "sites": [["K", "4e", 0, 0.5041, 0.25], ["W", "4c", 0.25, 0.25, 0], ["Cl", "8f", 0.0285, 0.1758, 0.9199], ["Cl", "8f", 0.1813, 0.4803, 0.5101], ["Cl", "8f", 0.1899, 0.2024, 0.202]], "relaxed_in": "r²SCAN+U+rVV10 (U = 3 eV on W)", "starting_structure": "a calculated one from the Alexandria database"}, "ground_state": {"method": "r²SCAN+U+rVV10", "program": "dft", "energy_above_hull_meV_per_atom": 0, "magnetic_order": "antiferromagnetic"}, "notes_on_the_results": {"notes": ["In the calculated order, spins are parallel out to 6.38 Å, and opposed in all of the W–W pairs at 6.87 Å and in all at 6.90 Å. The real crystal's pattern can be another.", "It is an altermagnet, of d-wave type. No translation or inversion takes one spin's atoms to the other's, but a twofold rotation does. So the two spins' bands are split, with a sign that changes across two surfaces through Γ. Of the orders that were searched, the best that isn't an altermagnet lies within 0.5 meV per W of it, which is too close to rank. That compares the best order of each sort on the structure and k-points of the search's rougher runs, and so leaves out what each gains by relaxing. An order that alternates from cell to cell is no altermagnet. For each of the 5 distinct ways to double the cell, the one that is most like this order was also run, with no atom moved from this order's own relaxed structure. The lowest of those, which alternates across the (100) planes, lies within 0.5 meV per W of it, which is too close to rank. The energy that is given for the best other order counts the lowest of the doubled cells too.", "The splittings leave out spin–orbit coupling, and are between each band and the same band of the other spin at its k-point. A mean splitting is over a mesh of 251 k-points that is skewed to keep off the planes where symmetry allows no splitting. The largest splitting found in the top 1 eV of the filled states is 0.14 eV, between −0.15 and −0.01 eV from the valence top, at the zone-boundary point k = (0.5, 0.5, −0.5). Bands are paired in order of energy, which understates a splitting where they cross. Here k is in the reciprocal axes of the conventional cell. Spin–orbit coupling can quench or turn the moments of W, so the real order is unsure.", "The remaining notes are on the crystal's structure and ground state.", "The crystal's relaxation moved far from the starting structure.", "The gap in r²SCAN+U+rVV10 may be too narrow, but a U on Mo or W can also open a gap in a crystal that is really a metal."]}, "run_times": {"this_property": ["r²SCAN+U+rVV10 single point with band energies (16 atoms, 96 k-points, bands at 125 k-points, spin-polarised): 39 s on 16 vCPUs (Intel Xeon).", "r²SCAN+U+rVV10 single point, 6 runs (spin-polarised): from 22 s (16 atoms, 64 k-points) to 84 s (32 atoms, 32 k-points) on 16 vCPUs (Intel Xeon), summing to 5.7 min.", "Together these used 1.7 vCPU-hours."]}}